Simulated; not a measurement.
{"material": "amorphous Hf₀.₈Zn₀.₂O₁.₈ on GaN", "family": "amorphous insulators on GaN and silicon carbide", "design": {"channel": "GaN", "host": "Hf", "guest": "Zn", "share": 0.2, "nitrogen": 0}, "what": "one cell of amorphous Hf₀.₈Zn₀.₂O₁.₈", "formula": "Hf28Zn7O63", "method": "Quenched from the melt with the learned potential PET-MAD, which also gave the vibrations, and relaxed with its cell in r²SCAN (our DFT code). The gap with vibrations is from one snapshot, so its difference from the gap at rest is noisy. A gap is at Γ. It passes over one filled level for every 20 anions, and up to as many empty ones that are spread over fewer than ten atoms. The optical permittivity is from r²SCAN in VASP.", "check_against_measurements": {"summary": "Barriers for holes were compared with 18 photoemission values from three groups, mostly of simple oxides on GaN. A change of insulator within one group's values was 0.63 eV off, against 1.03 eV for predicting no change, but among the metal oxides alone it was hardly better than predicting no change. Barriers for electrons failed the same check (1.6 eV off, no better than no change), and oxynitrides, the interface's own dipole and the other properties are unchecked.", "properties": {"barrier for holes": {"bar": "missed, with an error in a change of 0.63 eV, where 0.5 was allowed and predicting no change gives 1.03", "least_change_taken_as_resolved": "0.65 eV"}}, "failed": {"barrier for electrons": "an error in a change of 1.63 eV, against a bar of 0.50 and 1.60 for predicting no change"}}, "known_limit": "Against 12 measured cases on GaN and SiC, ten of this method's conduction edges were within about 0.8 eV, as often high as low. MgO's was about 3 eV too low, and that of an oxide of Al and Ti 1.5 eV too high. So a change in the barrier for electrons between insulators was no better than predicting none.", "caveats": ["By our own rule, a cell is partly crystallised if its cations' strongest Bragg peak is over half a perfect crystal's. Glassy ones have 0.15 to 0.4 of it, and some lie between.", "The hybrid's gaps of these glasses can miss those of real films by about 2 eV either way. Silica's is 9.9 eV against a measured 8.9 (Afanas'ev and Stesmans, 2000), and MgO's barriers on GaN are 2.3 eV for holes and 0.1 for electrons, against a measured 1.2 and 2.8 (Supardan and colleagues, 2019)."], "quench_ps": 14.4, "partly_crystallised": false, "density_g_cm3": 8.507, "optical_permittivity_zz": 4.132, "gap_ev": {"r2scan": 4.249, "hse06": 5.377, "dielectric_dependent_pbe0": 6.048, "dielectric_dependent_pbe0_with_vibrations": 5.868}, "cations": {"Hf": {"anions_around": 6.179, "median_bond_angstrom": 2.087}, "Zn": {"anions_around": 4.143, "median_bond_angstrom": 2.007}}, "largest_force_left_ev_angstrom": 0.042, "structure_from_learned_potential": {"lattice_angstrom": [[10.802, 0.0, 0.0], [0.0, 10.802, 0.0], [0.0, 0.0, 10.802]], "sites_fractional": [["O", 0.036, 0.4796, 0.5123], ["Hf", 0.1487, 0.622, 0.4525], ["Hf", 0.5852, 0.7954, 0.2062], ["O", 0.5406, 0.2496, 0.4211], ["Hf", 0.7132, 0.7359, 0.4561], ["Hf", 0.2936, 0.4844, 0.9259], ["O", 0.7859, 0.097, 0.3712], ["O", 0.7906, 0.6832, 0.6218], ["Zn", 0.8238, 0.2759, 0.7656], ["O", 0.2394, 0.5398, 0.5941], ["O", 0.3147, 0.2436, 0.2792], ["O", 0.8005, 0.5925, 0.3744], ["O", 0.2447, 0.9908, 0.8664], ["O", 0.5671, 0.137, 0.8224], ["Zn", 0.6203, 0.3491, 0.5442], ["Hf", 0.8353, 0.8145, 0.9516], ["O", 0.0401, 0.6149, 0.279], ["O", 0.4716, 0.9183, 0.2988], ["O", 0.5586, 0.272, 0.0227], ["Hf", 0.5348, 0.3246, 0.8368], ["O", 0.1358, 0.4512, 0.8125], ["Hf", 0.8399, 0.9857, 0.2229], ["O", 0.2693, 0.3942, 0.0911], ["O", 0.0455, 0.1645, 0.9503], ["O", 0.9026, 0.6748, 0.8211], ["O", 0.1992, 0.9611, 0.6126], ["O", 0.6518, 0.4518, 0.9163], ["O", 0.7487, 0.8387, 0.3005], ["O", 0.7323, 0.1375, 0.1508], ["Hf", 0.4133, 0.5916, 0.6426], ["O", 0.2284, 0.1043, 0.1157], ["Hf", 0.3348, 0.9515, 0.1769], ["O", 0.9894, 0.9086, 0.3048], ["Hf", 0.3836, 0.2429, 0.1047], ["O", 0.0686, 0.1228, 0.4553], ["O", 0.971, 0.136, 0.1901], ["O", 0.9653, 0.2736, 0.6429], ["Hf", 0.2823, 0.1171, 0.548], ["Hf", 0.6112, 0.4648, 0.0953], ["O", 0.5642, 0.6365, 0.7396], ["O", 0.2495, 0.0227, 0.3623], ["Hf", 0.1361, 0.1695, 0.282], ["Hf", 0.094, 0.982, 0.9778], ["O", 0.0704, 0.3396, 0.2855], ["Hf", 0.4996, 0.7227, 0.9127], ["Zn", 0.8882, 0.4583, 0.4362], ["O", 0.3485, 0.2812, 0.9159], ["Hf", 0.3903, 0.386, 0.3827], ["O", 0.6924, 0.9118, 0.0688], ["O", 0.6576, 0.6296, 0.1576], ["Hf", 0.1328, 0.3735, 0.6365], ["Zn", 0.4608, 0.8558, 0.4624], ["O", 0.5546, 0.7067, 0.3755], ["O", 0.4046, 0.445, 0.7677], ["O", 0.1998, 0.7833, 0.37], ["O", 0.373, 0.768, 0.585], ["Hf", 0.0968, 0.9163, 0.4578], ["Hf", 0.6248, 0.994, 0.6938], ["O", 0.4909, 0.4845, 0.5105], ["Zn", 0.2081, 0.1809, 0.8641], ["O", 0.926, 0.9602, 0.5644], ["O", 0.5027, 0.8899, 0.8163], ["Zn", 0.0824, 0.7752, 0.2116], ["O", 0.4524, 0.5545, 0.0023], ["Hf", 0.9029, 0.2482, 0.0584], ["O", 0.1605, 0.5872, 0.0174], ["Hf", 0.9204, 0.8164, 0.6837], ["Hf", 0.631, 0.0899, 0.9967], ["O", 0.6311, 0.885, 0.5459], ["Hf", 0.8853, 0.1459, 0.5281], ["Hf", 0.7362, 0.5698, 0.782], ["Hf", 0.9995, 0.544, 0.9231], ["O", 0.7881, 0.317, 0.4469], ["O", 0.9892, 0.4149, 0.0604], ["O", 0.4453, 0.81, 0.0785], ["O", 0.2695, 0.3049, 0.503], ["Hf", 0.6877, 0.248, 0.3038], ["O", 0.7426, 0.1316, 0.6448], ["O", 0.4289, 0.0298, 0.6235], ["Hf", 0.1329, 0.4782, 0.187], ["O", 0.0035, 0.8794, 0.8457], ["O", 0.5051, 0.3724, 0.2213], ["O", 0.2641, 0.5168, 0.3292], ["O", 0.6873, 0.6969, 0.9219], ["Hf", 0.3303, 0.8858, 0.734], ["O", 0.6666, 0.3824, 0.7044], ["O", 0.7664, 0.9029, 0.7858], ["O", 0.4646, 0.0667, 0.0919], ["O", 0.9134, 0.6719, 0.0558], ["O", 0.1824, 0.8671, 0.1026], ["O", 0.8752, 0.4422, 0.8294], ["O", 0.2084, 0.2055, 0.6926], ["Zn", 0.8455, 0.6168, 0.2078], ["O", 0.335, 0.7015, 0.8168], ["O", 0.7871, 0.1894, 0.9257], ["O", 0.9279, 0.9345, 0.0628], ["O", 0.0497, 0.7522, 0.5596], ["O", 0.7616, 0.3718, 0.1731]]}, "structure_after_r2scan": {"lattice_angstrom": [[10.779, 0.18, 0.179], [0.18, 10.712, 0.051], [0.179, 0.051, 10.933]], "sites_fractional": [["O", 0.0336, 0.4854, 0.5173], ["Hf", 0.1492, 0.6213, 0.4545], ["Hf", 0.588, 0.795, 0.2034], ["O", 0.5396, 0.2485, 0.4269], ["Hf", 0.7239, 0.7318, 0.4514], ["Hf", 0.2921, 0.4869, 0.9247], ["O", 0.7865, 0.0955, 0.3758], ["O", 0.7941, 0.6845, 0.6204], ["Zn", 0.8267, 0.2719, 0.769], ["O", 0.2416, 0.5419, 0.5931], ["O", 0.3055, 0.2534, 0.2818], ["O", 0.8082, 0.5817, 0.3728], ["O", 0.2427, 0.9882, 0.865], ["O", 0.5677, 0.1326, 0.8276], ["Zn", 0.6264, 0.3542, 0.5423], ["Hf", 0.8301, 0.8134, 0.9512], ["O", 0.0398, 0.6246, 0.2787], ["O", 0.4715, 0.9164, 0.2981], ["O", 0.5545, 0.2727, 0.0218], ["Hf", 0.5381, 0.3235, 0.836], ["O", 0.1371, 0.4555, 0.812], ["Hf", 0.8466, 0.9877, 0.2298], ["O", 0.2706, 0.4014, 0.0923], ["O", 0.0457, 0.1615, 0.9488], ["O", 0.9022, 0.6718, 0.8182], ["O", 0.2019, 0.9647, 0.6108], ["O", 0.6497, 0.4489, 0.9139], ["O", 0.7575, 0.8323, 0.2897], ["O", 0.7225, 0.1278, 0.1575], ["Hf", 0.4149, 0.5903, 0.643], ["O", 0.2291, 0.1123, 0.1219], ["Hf", 0.3338, 0.9524, 0.1796], ["O", 0.9983, 0.9209, 0.309], ["Hf", 0.3794, 0.2433, 0.1072], ["O", 0.0657, 0.1284, 0.4556], ["O", 0.9679, 0.146, 0.1902], ["O", 0.9628, 0.2745, 0.6422], ["Hf", 0.2844, 0.1201, 0.5481], ["Hf", 0.6063, 0.46, 0.0917], ["O", 0.5639, 0.6308, 0.7392], ["O", 0.2493, 0.0269, 0.3607], ["Hf", 0.131, 0.1754, 0.284], ["Hf", 0.0876, 0.9766, 0.9725], ["O", 0.0562, 0.3515, 0.2951], ["Hf", 0.4971, 0.7218, 0.913], ["Zn", 0.9153, 0.4384, 0.4051], ["O", 0.3464, 0.2816, 0.919], ["Hf", 0.3897, 0.3868, 0.3839], ["O", 0.6832, 0.9045, 0.0586], ["O", 0.6506, 0.6226, 0.1577], ["Hf", 0.1298, 0.3771, 0.6393], ["Zn", 0.4729, 0.8569, 0.4637], ["O", 0.5661, 0.7069, 0.3785], ["O", 0.4051, 0.4428, 0.7673], ["O", 0.2044, 0.7839, 0.3705], ["O", 0.3791, 0.7688, 0.5846], ["Hf", 0.1012, 0.9203, 0.462], ["Hf", 0.6228, 0.9931, 0.6931], ["O", 0.4912, 0.4847, 0.5078], ["Zn", 0.2137, 0.1791, 0.8653], ["O", 0.9275, 0.9629, 0.5662], ["O", 0.4994, 0.8859, 0.8113], ["Zn", 0.0936, 0.7818, 0.2191], ["O", 0.4483, 0.5529, 0.0], ["Hf", 0.9015, 0.2518, 0.0545], ["O", 0.1529, 0.5904, 0.0166], ["Hf", 0.9182, 0.8159, 0.684], ["Hf", 0.632, 0.088, 0.9998], ["O", 0.6392, 0.8868, 0.5431], ["Hf", 0.8816, 0.15, 0.5294], ["Hf", 0.738, 0.5679, 0.7796], ["Hf", 0.9965, 0.5417, 0.9246], ["O", 0.7887, 0.318, 0.4408], ["O", 0.9947, 0.4118, 0.0643], ["O", 0.4456, 0.8068, 0.0822], ["O", 0.2666, 0.3086, 0.5049], ["Hf", 0.686, 0.2465, 0.3055], ["O", 0.7381, 0.1324, 0.6455], ["O", 0.4305, 0.0327, 0.6239], ["Hf", 0.1304, 0.4842, 0.1865], ["O", 0.9997, 0.8764, 0.8457], ["O", 0.5051, 0.3673, 0.2238], ["O", 0.2617, 0.5171, 0.326], ["O", 0.6841, 0.694, 0.9174], ["Hf", 0.3309, 0.884, 0.7316], ["O", 0.6713, 0.3807, 0.7034], ["O", 0.7629, 0.9026, 0.786], ["O", 0.4634, 0.0651, 0.0946], ["O", 0.9007, 0.6659, 0.052], ["O", 0.1828, 0.8744, 0.1021], ["O", 0.8757, 0.4354, 0.8415], ["O", 0.208, 0.2068, 0.6948], ["Zn", 0.8383, 0.6163, 0.2065], ["O", 0.3333, 0.7012, 0.817], ["O", 0.7869, 0.1861, 0.9288], ["O", 0.922, 0.9326, 0.0637], ["O", 0.055, 0.7554, 0.5624], ["O", 0.7594, 0.3656, 0.1665]]}, "run_times": ["r²SCAN and HSE06 on the channel's crystal in our DFT code (4 atoms): 11 s on 16 vCPUs (Intel Xeon).", "melt, quench and vibrations of the glass with PET-MAD, 6 runs (98 atoms): 1,571 to 3,430 s each on 4 vCPUs (AMD EPYC).", "r²SCAN relaxation of the glass in our DFT code, 6 runs (98 atoms): 182 to 268 s each on 16 vCPUs (AMD EPYC, Intel Xeon).", "levels of the glass in our DFT code, once with HSE06 and twice with dielectric-dependent PBE0, 6 runs (98 atoms): 404 to 908 s each on 16 vCPUs (AMD EPYC, Intel Xeon).", "melt and quench of the insulator on the channel with PET-MAD, 10 runs (289 atoms): 1,062 to 3,374 s each on 16 vCPUs (AMD EPYC, Intel Xeon).", "r²SCAN relaxation of the stack in our DFT code, 10 runs (379 atoms): 439 to 1,462 s each on 16 vCPUs (AMD EPYC, Intel Xeon)."]}